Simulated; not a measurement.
{"material": "amorphous Ti₀.₈Zr₀.₂O₂ on SiGe₃", "family": "amorphous insulators on silicon, germanium and other cubic channels", "design": {"channel": "SiGe3", "host": "Ti", "guest": "Zr", "share": 0.2, "nitrogen": 0}, "what": "one cell of amorphous Ti₀.₈Zr₀.₂O₂", "formula": "Ti28Zr7O70", "method": "Quenched from the melt with the learned potential PET-MAD, which also gave the vibrations, and relaxed with its cell in r²SCAN (our DFT code). The gap with vibrations is from one snapshot, so its difference from the gap at rest is noisy. A gap is at Γ. It passes over one filled level for every 20 anions, and up to as many empty ones that are spread over fewer than ten atoms. The number of empty levels that are passed over is 1 in r²SCAN, 0 in HSE06, and in dielectric-dependent PBE0 0 at rest and 2 in the snapshot. So those four gaps may not all end on the same level. With no empty level passed over in each, and the same filled ones, the gaps would be 3.41, 4.62, 5.01 and 4.50 eV. Our DFT code is version 0.2.0, and VASP is version 6.6.1, in our patched build r10. PET-MAD gives forces in two ways, as the gradient of its energy and by a quicker direct prediction, which needn't agree with it. This cell was quenched with the gradient, and the glasses in the method's own check against measurements with the direct forces. The optical permittivity is from r²SCAN in VASP.", "check_against_measurements": {"summary": "This method failed its check, against internal photoemission from one group on 12 channels and photoemission from seven groups on silicon. Between channels, a change in the insulator's conduction edge over the channel's valence edge was 0.68 eV off (root mean square), where 0.5 was allowed and predicting no change gives 0.70. A change of insulator was 0.69 eV off for electrons, against 0.64, and 0.87 for holes, against 0.92. Without silica, both were about twice as far off as predicting no change. Against internal photoemission, the conduction edges of insulators other than silica lay 0.5 eV too low on silicon, on average, and 0.5 eV too high on germanium. Barriers for holes were 0.7 eV too high on average, and Al₂O₃'s and HfO₂'s on silicon 0.9 to 2.3 eV too high. Nine of the alloy channels weren't compared, SiGe among them. The channel's gap, which the barrier for electrons subtracts, is unchecked, as are the density, the permittivity and the bonds.", "properties": {}}, "caveats": ["By our own rule, a cell is partly crystallised if its cations' strongest Bragg peak is over half a perfect crystal's. Glassy ones have 0.15 to 0.4 of it, and some lie between.", "The hybrid's gaps of these glasses can miss those of real films by about 2 eV either way. Silica's is 9.9 eV against a measured 8.9 (Afanas'ev and Stesmans, 2000)."], "quench_ps": 13.8, "partly_crystallised": false, "density_g_cm3": 3.743, "optical_permittivity_zz": 4.737, "gap_ev": {"r2scan": 3.52, "hse06": 4.622, "dielectric_dependent_pbe0": 5.012, "dielectric_dependent_pbe0_with_vibrations": 4.741}, "cations": {"Ti": {"anions_around": 5.321, "median_bond_angstrom": 1.935}, "Zr": {"anions_around": 6.714, "median_bond_angstrom": 2.134}}, "largest_force_left_ev_angstrom": 0.026, "structure_from_learned_potential": {"lattice_angstrom": [[11.325, 0.0, 0.0], [0.0, 11.325, 0.0], [0.0, 0.0, 11.325]], "sites_fractional": [["Ti", 0.7481, 0.9328, 0.8524], ["O", 0.3705, 0.0712, 0.641], ["O", 0.223, 0.1018, 0.8945], ["Ti", 0.3686, 0.0103, 0.4832], ["O", 0.0248, 0.7937, 0.9826], ["O", 0.3968, 0.2764, 0.0174], ["O", 0.1008, 0.7372, 0.5786], ["O", 0.765, 0.0871, 0.7626], ["O", 0.9917, 0.5221, 0.9442], ["O", 0.6003, 0.2382, 0.8481], ["O", 0.8269, 0.6002, 0.0681], ["O", 0.3087, 0.3765, 0.5105], ["O", 0.6214, 0.3743, 0.1137], ["O", 0.189, 0.6317, 0.7703], ["Zr", 0.1636, 0.8189, 0.4305], ["Ti", 0.1176, 0.3461, 0.5555], ["Zr", 0.7355, 0.2644, 0.1835], ["O", 0.9023, 0.9271, 0.1605], ["Ti", 0.7992, 0.6015, 0.4433], ["Ti", 0.9336, 0.5364, 0.1699], ["O", 0.3535, 0.2677, 0.7864], ["Ti", 0.0324, 0.8253, 0.1386], ["Ti", 0.9826, 0.8367, 0.8311], ["O", 0.6179, 0.8854, 0.7684], ["O", 0.3243, 0.6747, 0.5725], ["O", 0.8047, 0.7814, 0.8937], ["O", 0.9174, 0.9818, 0.9066], ["Ti", 0.6753, 0.2112, 0.7101], ["O", 0.8857, 0.3699, 0.2051], ["O", 0.5122, 0.3992, 0.7043], ["O", 0.7142, 0.2424, 0.3706], ["O", 0.1275, 0.2848, 0.3894], ["Ti", 0.4947, 0.6594, 0.549], ["Ti", 0.037, 0.5937, 0.6455], ["O", 0.7388, 0.3595, 0.6595], ["Zr", 0.0501, 0.2811, 0.2262], ["O", 0.9585, 0.3232, 0.5318], ["O", 0.0569, 0.6679, 0.1735], ["O", 0.5145, 0.8008, 0.4853], ["Ti", 0.4707, 0.3336, 0.8646], ["Ti", 0.3138, 0.8882, 0.1766], ["O", 0.0289, 0.8644, 0.3291], ["Ti", 0.8039, 0.3248, 0.5081], ["Ti", 0.2261, 0.2219, 0.9998], ["Ti", 0.5807, 0.9852, 0.121], ["Zr", 0.9287, 0.0729, 0.0538], ["O", 0.0722, 0.4453, 0.7202], ["Ti", 0.2963, 0.293, 0.3359], ["O", 0.1956, 0.224, 0.6308], ["O", 0.7497, 0.987, 0.3895], ["Zr", 0.1991, 0.0568, 0.7253], ["Ti", 0.6572, 0.1185, 0.4501], ["Ti", 0.8503, 0.6234, 0.908], ["Ti", 0.1271, 0.4971, 0.8753], ["O", 0.2247, 0.6698, 0.3535], ["O", 0.1289, 0.8836, 0.77], ["O", 0.2334, 0.9277, 0.5586], ["O", 0.162, 0.9223, 0.1353], ["O", 0.4523, 0.5528, 0.4411], ["O", 0.6294, 0.1134, 0.1962], ["O", 0.4499, 0.3063, 0.2776], ["O", 0.7546, 0.4472, 0.4248], ["O", 0.0871, 0.4502, 0.1701], ["O", 0.7313, 0.746, 0.403], ["O", 0.4696, 0.4856, 0.93], ["O", 0.1756, 0.3498, 0.9289], ["O", 0.3214, 0.735, 0.1371], ["O", 0.7802, 0.1529, 0.5602], ["Ti", 0.3985, 0.6076, 0.006], ["O", 0.134, 0.511, 0.522], ["O", 0.7355, 0.5446, 0.8272], ["O", 0.566, 0.1905, 0.5835], ["O", 0.5904, 0.8622, 0.2275], ["O", 0.2681, 0.4586, 0.3129], ["O", 0.5183, 0.6426, 0.7224], ["O", 0.3059, 0.9139, 0.3441], ["O", 0.9023, 0.5912, 0.5632], ["O", 0.6563, 0.5873, 0.5679], ["O", 0.674, 0.9722, 0.9893], ["O", 0.4058, 0.5251, 0.149], ["O", 0.2354, 0.2512, 0.19], ["O", 0.4186, 0.9835, 0.1026], ["O", 0.8766, 0.8971, 0.7033], ["Ti", 0.6281, 0.8619, 0.3809], ["Ti", 0.4661, 0.372, 0.1356], ["O", 0.8913, 0.5912, 0.3108], ["O", 0.8075, 0.1897, 0.0448], ["O", 0.2391, 0.5741, 0.9917], ["O", 0.3616, 0.8363, 0.758], ["Ti", 0.5029, 0.7821, 0.806], ["O", 0.34, 0.1587, 0.4358], ["Ti", 0.2316, 0.7611, 0.6933], ["Ti", 0.9143, 0.9905, 0.3409], ["Zr", 0.2171, 0.5795, 0.1883], ["Ti", 0.6375, 0.5085, 0.705], ["O", 0.4869, 0.7345, 0.9564], ["O", 0.0259, 0.0961, 0.7098], ["O", 0.9352, 0.1326, 0.26], ["O", 0.9604, 0.017, 0.4882], ["Ti", 0.8976, 0.0427, 0.6433], ["O", 0.9629, 0.6765, 0.7784], ["O", 0.5303, 0.0118, 0.4327], ["Zr", 0.3887, 0.2548, 0.6146], ["Ti", 0.2896, 0.5446, 0.4558], ["O", 0.0692, 0.1837, 0.0671]]}, "structure_after_r2scan": {"lattice_angstrom": [[11.034, 0.179, -0.008], [0.179, 11.203, -0.288], [-0.008, -0.288, 11.131]], "sites_fractional": [["Ti", 0.7471, 0.9225, 0.815], ["O", 0.4047, 0.0678, 0.6274], ["O", 0.235, 0.1026, 0.9125], ["Ti", 0.384, 0.9957, 0.4774], ["O", 0.9932, 0.76, 0.9848], ["O", 0.3849, 0.3219, 0.0251], ["O", 0.1113, 0.7382, 0.6035], ["O", 0.7769, 0.0817, 0.7492], ["O", 0.9589, 0.492, 0.9604], ["O", 0.6227, 0.2504, 0.8841], ["O", 0.8011, 0.6116, 0.077], ["O", 0.3341, 0.3875, 0.5122], ["O", 0.6084, 0.4037, 0.1062], ["O", 0.2663, 0.6597, 0.81], ["Zr", 0.152, 0.8306, 0.4515], ["Ti", 0.1459, 0.3531, 0.5558], ["Zr", 0.6972, 0.2617, 0.1784], ["O", 0.8924, 0.9183, 0.1675], ["Ti", 0.7678, 0.5811, 0.4605], ["Ti", 0.9059, 0.5255, 0.1758], ["O", 0.3856, 0.2338, 0.7898], ["Ti", 0.0329, 0.8072, 0.1348], ["Ti", 0.9891, 0.827, 0.8328], ["O", 0.6274, 0.8818, 0.7158], ["O", 0.3358, 0.6816, 0.573], ["O", 0.7958, 0.7738, 0.8679], ["O", 0.9174, 0.9692, 0.9118], ["Ti", 0.6902, 0.2228, 0.734], ["O", 0.867, 0.3606, 0.2096], ["O", 0.5381, 0.3753, 0.7095], ["O", 0.7198, 0.2153, 0.3563], ["O", 0.1571, 0.291, 0.3906], ["Ti", 0.5135, 0.6862, 0.5417], ["Ti", 0.038, 0.5937, 0.6324], ["O", 0.7938, 0.3278, 0.6822], ["Zr", 0.0445, 0.2812, 0.2419], ["O", 0.9803, 0.3338, 0.5148], ["O", 0.0243, 0.6533, 0.1829], ["O", 0.4723, 0.8383, 0.4712], ["Ti", 0.4779, 0.3303, 0.8783], ["Ti", 0.2584, 0.9229, 0.1762], ["O", 0.041, 0.849, 0.31], ["Ti", 0.8265, 0.3047, 0.5198], ["Ti", 0.2173, 0.2323, 0.0092], ["Ti", 0.5528, 0.9641, 0.0972], ["Zr", 0.9438, 0.0622, 0.0647], ["O", 0.0943, 0.4496, 0.7083], ["Ti", 0.322, 0.2817, 0.329], ["O", 0.2243, 0.2279, 0.6312], ["O", 0.761, 0.95, 0.3881], ["Zr", 0.2386, 0.0656, 0.7333], ["Ti", 0.682, 0.1019, 0.4503], ["Ti", 0.8449, 0.623, 0.9238], ["Ti", 0.0982, 0.4912, 0.8813], ["O", 0.2224, 0.6722, 0.359], ["O", 0.1369, 0.8798, 0.7935], ["O", 0.2461, 0.931, 0.5748], ["O", 0.1146, 0.9693, 0.1142], ["O", 0.4726, 0.5753, 0.429], ["O", 0.6012, 0.1015, 0.1529], ["O", 0.4806, 0.3059, 0.2665], ["O", 0.7431, 0.4228, 0.4485], ["O", 0.0779, 0.4463, 0.1931], ["O", 0.6643, 0.7216, 0.4398], ["O", 0.4645, 0.5062, 0.8828], ["O", 0.1646, 0.3443, 0.9111], ["O", 0.2189, 0.769, 0.1403], ["O", 0.8358, 0.1294, 0.5296], ["Ti", 0.3643, 0.6223, 0.9552], ["O", 0.1461, 0.5179, 0.5108], ["O", 0.7225, 0.5431, 0.8397], ["O", 0.6052, 0.1851, 0.5853], ["O", 0.5882, 0.8496, 0.2098], ["O", 0.3057, 0.4583, 0.2897], ["O", 0.5047, 0.688, 0.7316], ["O", 0.2726, 0.9379, 0.3454], ["O", 0.894, 0.6008, 0.5618], ["O", 0.6408, 0.5749, 0.5977], ["O", 0.6104, 0.936, 0.9366], ["O", 0.3874, 0.5716, 0.1163], ["O", 0.2442, 0.2292, 0.1905], ["O", 0.3874, 0.9781, 0.1017], ["O", 0.8911, 0.8828, 0.699], ["Ti", 0.6136, 0.8596, 0.367], ["Ti", 0.454, 0.4162, 0.1519], ["O", 0.8437, 0.5853, 0.3156], ["O", 0.803, 0.1692, 0.0666], ["O", 0.1984, 0.5679, 0.9949], ["O", 0.3648, 0.8972, 0.7744], ["Ti", 0.5062, 0.8342, 0.8262], ["O", 0.3697, 0.1622, 0.4317], ["Ti", 0.2569, 0.7744, 0.7106], ["Ti", 0.9241, 0.9734, 0.3353], ["Zr", 0.2026, 0.5821, 0.188], ["Ti", 0.5927, 0.5363, 0.7473], ["O", 0.4527, 0.755, 0.9608], ["O", 0.0552, 0.0897, 0.7052], ["O", 0.9634, 0.116, 0.2776], ["O", 0.0007, 0.9576, 0.4939], ["Ti", 0.9285, 0.0283, 0.6365], ["O", 0.9959, 0.6463, 0.7931], ["O", 0.5453, 0.0192, 0.4048], ["Zr", 0.417, 0.2536, 0.6073], ["Ti", 0.3068, 0.5537, 0.449], ["O", 0.0564, 0.2077, 0.0685]]}, "run_times": ["r²SCAN and HSE06 on the channel's crystal in our DFT code (8 atoms): 227 s on 16 vCPUs (AMD EPYC).", "melt and quench of the insulator on the channel with PET-MAD, 10 runs (224 atoms): 1,045 to 4,092 s each on 16 vCPUs (AMD EPYC).", "r²SCAN relaxation of the stack in our DFT code, 10 runs (224 atoms): 155 to 643 s each on 16 vCPUs (AMD EPYC, Intel Xeon).", "melt, quench and vibrations of the glass with PET-MAD, on its energy's gradient, 6 runs (105 atoms): 2,030 to 4,147 s each on 4 vCPUs (AMD EPYC, Intel Xeon).", "r²SCAN relaxation of the glass in our DFT code, 6 runs (105 atoms): 152 to 513 s each on 16 vCPUs (AMD EPYC, Intel Xeon).", "levels of the glass in our DFT code, once with HSE06 and twice with dielectric-dependent PBE0, 6 runs (105 atoms): 256 to 334 s each on 16 vCPUs (AMD EPYC)."]}